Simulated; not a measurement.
{"formula": "Mo2Si", "space_group": "I4/mcm", "property": "relaxed structure and formation energy", "method": {"name": "r²SCAN", "program": "dft", "known_error": "On alloys and other crystals with few anions or none in our tests, it missed measured formation enthalpies by 0.05 eV per atom and volumes by 1.5% on average. Its competing phases and elements may have used one too. Put on one zero, their energies agreed within 0.13 meV per atom in nine of ten, but about one magnetic run in fifty ended in another state."}, "notes": ["A learned potential took the relaxation's first steps, and DFT finished it. No distortion of lower symmetry was looked for, except any that an order of spins or orbitals brings, so the crystal may be unstable against one.", "The hull is built from a list of measured and predicted phases of these elements, in the same method. Most of those were relaxed by a learned potential and then loosely by DFT, which in a few left the potential's cell as it was.", "In our tests the cohesive energies of 22 transition metals missed by 0.4 eV per atom on average, and a compound carries its elements' errors in proportion.", "The states at the Fermi level are averaged over about 0.1 eV.", "The formation energy is relative to bcc Mo and diamond Si.", "Our list of phases has no other structure of this formula, so none was compared."], "values": {"formation_energy_eV_per_atom": -0.315, "energy_above_hull_meV_per_atom": 61, "cohesive_energy_eV_per_atom": 5.62, "band_gap_eV": 0.0, "states_at_fermi_level_per_eV_per_atom": 0.72, "unenhanced_sommerfeld_coefficient_mJ_per_K2_per_mol_of_atoms": 1.7, "density_g_per_cm3": 8.44, "volume_Å3_per_atom": 14.43, "magnetic_order": "none", "dimensions_of_bonding": 3, "is_polar": false, "nearest_neighbours_Å": {"Si–Si": 2.46, "Mo–Si": 2.55}, "neighbours": {"Mo": "4 Si at 2.55 Å and 11 Mo at 2.65 to 3.16 Å", "Si": "2 Si at 2.46 Å and 8 Mo at 2.55 Å"}, "lowest_mixture_of_other_formulas": [{"formula": "Mo5Si3", "space_group": "I4/mcm", "share_of_atoms": 0.667, "formation_energy_eV_per_atom": -0.399, "structure_is_from": "the Materials Project"}, {"formula": "Mo3Si", "space_group": "Pm-3n", "share_of_atoms": 0.333, "formation_energy_eV_per_atom": -0.329, "structure_is_from": "the Materials Project"}], "energy_above_that_mixture_meV_per_atom": 61}, "structure": {"cell": {"a": 5.93, "c": 4.922}, "sites": [["Mo", "8h", 0.1578, 0.6578, 0], ["Si", "4a", 0, 0, 0.25]], "relaxed_in": "r²SCAN", "before_relaxation": {"source": "a calculated one from the Alexandria database", "space_group": "I4/mcm", "cell": {"a": 5.957, "c": 4.95}, "sites": [["Mo", "8h", 0.1574, 0.6574, 0], ["Si", "4a", 0, 0, 0.25]]}}, "notes_on_the_results": {"notes": ["The relaxed crystal is itself among the listed phases, one from Alexandria.", "No lower state came from starting with parallel or opposed spins."]}, "run_times": {"relaxation_and_ground_state": ["The learned potential PET-MAD, first guess at the structure, which DFT may not use (6 atoms): 11 s on 4 vCPUs (Intel Xeon).", "r²SCAN single point, 12 runs: from 4 s (6 atoms, 5×5×5 k-mesh, spin-polarised) to 16 s (12 atoms, 180 k-points, spin-polarised, light settings) on 4 vCPUs, summing to 98 s.", "r²SCAN relaxation (6 atoms, 8×8×8 k-mesh, 7 steps): 11 s on 4 vCPUs (Intel Xeon 6975P-C).", "r²SCAN single point with band energies (6 atoms, 8×8×8 k-mesh, bands at 248 k-points): 9 s on 4 vCPUs (Intel Xeon 6975P-C).", "Together these used 8.6 vCPU-minutes."]}}